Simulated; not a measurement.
{"reaction": "AlMe2(NEtMe) → AlMe2(NHMe) + C2H4", "what": "Loss of an alkene from NEtMe in (ethylmethylamido)dimethylaluminium, in the gas", "ligands": {"Me": "methyl", "NEtMe": "ethylmethylamido", "NHMe": "methylamido"}, "about": "Each species is calculated as one uncharged molecule in vacuum, in its lowest form found, whatever its form in a real solid, liquid or vapour. Molecules are chosen to fill series, and some have never been made.", "series": ["Loss of an alkene from NEtMe in MMe2(NEtMe), in the gas", "Loss of an alkene from X in AlMe2X, in the gas", "Loss of an alkene from NEtMe in Al(NEtMe)Z2, in the gas"], "method": {"program": "The DFT code, in Gaussian basis sets, with all electrons and scalar relativity (X2C).", "structures": "Shapes, conformers and spins were searched with the learned potential OrbMol-v2. The lowest few of each spin were then relaxed in PBE0-D3(BJ), which also gave the harmonic vibrations. That used x2c-TZVPPall on C and H, and the energies' basis on other atoms.", "energies": "Single points on those structures, each with a search for lower electronic states, in x2c-TZVPPall (quadruple zeta from K on) with added diffuse functions, and with no counterpoise correction. Open shells are unrestricted, and so is a singlet where that lowers it. Each species has the spin that is lowest in ωB97M-V, which is the main method. ωB97M(2) is a double hybrid.", "CCSD(T)": "On restricted Hartree–Fock orbitals, in x2c-TZVPPall, plus MP2's change on going to x2c-QZVPPall with added diffuse functions. Hf to Hg instead have cc-pwCVTZ-PP and cc-pwCVQZ-PP, with core potentials. The valence is correlated, with any shells just under it, and the rest is frozen. It isn't extrapolated to a complete basis.", "thermal_terms": "An ideal gas at 1 bar, of rigid rotors with PBE0-D3(BJ)'s unscaled harmonic vibrations. The entropy of modes under about 100 cm⁻¹ is damped by Grimme's formula. Only one conformer counts, so entropies and free energies of floppy molecules are rough. All the methods share these terms, and the spin–orbit shift.", "charges_and_bond_orders": "Intrinsic charges and spin populations come from the DFT code's own form of intrinsic atomic orbitals, and bond orders are Wiberg–Mayer indices in similar orbitals.", "spin_orbit_coupling": "Only degenerate radicals' first-order lowering is counted, from their PBE0 orbitals, or for a free atom from the DFT code's built-in PBE atom."}, "check_against_measurements": "This kind of step is unchecked, as the check had no such case. On 16 measured enthalpies of reductive elimination (of H2, CH4, SiH4 or a halogen, mostly from groups 13 and 14), ωB97M-V is off by a mean of 11 kJ/mol (3.7%), and passes the marks that were set beforehand.", "check_of_the_search": "Of 139 random reactions that were searched again, with 2.5 times the effort and other random starts, 0 of 263 species and 2 of 32 saddles came out over 4 kJ/mol lower. The largest fall in a barrier was 41 kJ/mol (13%). The reaction enthalpies moved by a mean of 0.1 kJ/mol (0.04%). That leaves out 1 whose repeat hadn't ended.", "products_less_reactants": {"enthalpy_at_298_K_kJ_per_mol": {"ωB97M-V": 75.3, "PBE0-D3(BJ)": 89.1, "r²SCAN-D4": 80.4, "ωB97M(2)": 77.6, "CCSD(T)": 72.3}, "agreement": "The 5 values agree on its sign. They span 17 kJ/mol, or 22% of ωB97M-V's.", "its_parts_kJ_per_mol": {"ωB97M-V electronic energy": 85.6, "spin–orbit shift": 0.0, "PBE0-D3(BJ) zero-point energy": -14.0, "heating to 298 K": 3.7}, "PBE0-D3(BJ)_entropy_at_298_K_J_per_mol_K": 167, "ωB97M-V_Gibbs_energy_at_1_bar_kJ_per_mol": {"298 K": 26, "500 K": -10, "700 K": -45}, "D3(BJ)_dispersion's_part_of_PBE0's_value_kJ_per_mol": 11.8}, "barrier": {"path": "One step, in the reactant's spin, in which a hydrogen moves from the alkyl group's second carbon to the ligand's donor atom, whose bond to that group breaks. No other mechanism was searched, and one may be faster.", "search": "It's the lowest found in 24 tries with the learned potential OrbMol-v2, refined in ωB97M-V. It was followed downhill to both sides in ωB97M-V too.", "check_against_measurements": "This kind of step is unchecked, as the check had no such case. A check on 9 measured activation energies (of β-hydride elimination from alkyls of B, Al and Ga, and of the decay of SiH4, Si2H6 and GeH4) missed its marks, as only 5 gave a saddle in PBE0. With ωB97M-V added for such saddles, 9 of the same cases give one, and ωB97M-V is off by a mean of 10 kJ/mol (6.3%), and most on Si2H6, whose saddle lies under its products. Its changes between like molecules are 83% off, and too few are clear for a verdict.", "notes": ["PBE0-D3(BJ) gave no saddle here that could be followed down to both sides, so for this barrier the structures and vibrations of the saddle and the reactants are ωB97M-V's."], "from_the_separate_reactants_to_the_saddle_without_tunnelling": {"enthalpy_at_298_K_kJ_per_mol": {"ωB97M-V": 293.9, "PBE0-D3(BJ)": 288.0, "r²SCAN-D4": 285.1, "ωB97M(2)": 297.1, "CCSD(T)": 296.2}, "agreement": "The 5 values agree on its sign. They span 12 kJ/mol, or 4% of ωB97M-V's.", "its_parts_kJ_per_mol": {"ωB97M-V electronic energy": 311.3, "spin–orbit shift": 0.0, "ωB97M-V zero-point energy": -17.5, "heating to 298 K": 0.1}, "ωB97M-V_entropy_at_298_K_J_per_mol_K": 7, "ωB97M-V_Gibbs_energy_at_1_bar_kJ_per_mol": {"298 K": 292, "500 K": 290, "700 K": 288}, "D3(BJ)_dispersion's_part_of_PBE0's_value_kJ_per_mol": -2.3}, "saddle_in_ωB97M-V_with_PBE0's_charges_and_orders": {"imaginary_wavenumber_cm⁻¹": 881, "breaking": [{"bond": "C–H", "length_Å": 1.74, "order": 0.29}, {"bond": "N–C", "length_Å": 1.562, "order": 0.85}], "forming": [{"bond": "N–H", "length_Å": 1.136, "order": 0.56}], "moving_hydrogen's_intrinsic_charge_e": 0.28, "centre's_intrinsic_charge_e": 1.23, "atoms_Å": "Al 0.000 0.000 0.000; C -0.126 1.828 -0.645; H -1.170 2.119 -0.790; H 0.322 2.545 0.043; H 0.365 1.946 -1.614; C 0.757 -0.650 1.656; H 0.786 0.118 2.429; H 0.182 -1.499 2.029; H 1.782 -1.000 1.509; C -1.515 -3.252 -0.026; C -0.357 -2.761 -0.833; N -0.775 -1.283 -1.119; C -1.045 -0.999 -2.537; H -1.727 -1.623 -0.599; H -1.294 -3.377 1.034; H -1.987 -4.149 -0.420; H 0.626 -2.738 -0.353; H -0.250 -3.239 -1.807; H -1.776 -1.717 -2.913; H -0.135 -1.084 -3.130; H -1.446 0.006 -2.659"}}, "rates": {"method": "Transition-state theory for this one path, with no tunnelling or recrossing. It's capped where the step or its reverse would outrun the collisions of hard spheres 5 Å across. It's the forward rate alone, in the high-pressure limit, so a small molecule at a reactor's pressure can be far slower, and a surface far faster. The rates aren't checked against measurements, and an error of 10 kJ/mol changes one 8-fold at 300 °C. The methods share their entropies, whose error can be tenfold too, and isn't in the spread.", "200 °C": {"log10_of_the_rate_per_s": {"ωB97M-V": -19.0, "PBE0-D3(BJ)": -18.4, "r²SCAN-D4": -18.1, "ωB97M(2)": -19.4, "CCSD(T)": -19.3}, "spread_across_methods_in_powers_of_ten": 1.3, "in_ωB97M-V": {"set_by": "the saddle", "ΔH_kJ_per_mol": 294, "log10_of_the_prefactor_of_exp(−ΔH/RT)_per_s": 13.4}}, "300 °C": {"log10_of_the_rate_per_s": {"ωB97M-V": -13.3, "PBE0-D3(BJ)": -12.8, "r²SCAN-D4": -12.5, "ωB97M(2)": -13.6, "CCSD(T)": -13.5}, "spread_across_methods_in_powers_of_ten": 1.1, "in_ωB97M-V": {"set_by": "the saddle", "ΔH_kJ_per_mol": 294, "log10_of_the_prefactor_of_exp(−ΔH/RT)_per_s": 13.5}}, "400 °C": {"log10_of_the_rate_per_s": {"ωB97M-V": -9.2, "PBE0-D3(BJ)": -8.8, "r²SCAN-D4": -8.6, "ωB97M(2)": -9.5, "CCSD(T)": -9.4}, "spread_across_methods_in_powers_of_ten": 0.9, "in_ωB97M-V": {"set_by": "the saddle", "ΔH_kJ_per_mol": 294, "log10_of_the_prefactor_of_exp(−ΔH/RT)_per_s": 13.6}}}, "species": [{"species": "AlMe2(NEtMe)", "name": "(ethylmethylamido)dimethylaluminium", "formula": "C5H14AlN", "spin": "singlet", "starts_relaxed": {"by the learned potential": 32, "by DFT, until clearly higher": 2}, "in_PBE0-D3(BJ)": {"bonds_to_the_centre": [{"ligand": "Me", "count": 2, "distances_Å": {"Al–C": 1.956}, "bond_order": 0.83, "relaxed_force_constant_N_per_m": 228, "ligand's_intrinsic_charge_e": -0.38}, {"ligand": "NEtMe", "count": 1, "distances_Å": {"Al–N": 1.781}, "bond_order": 0.93, "relaxed_force_constant_N_per_m": 370, "ligand's_intrinsic_charge_e": -0.37}], "angles_degrees": {"C–Al–C": [125], "C–Al–N": [117]}, "centre's_charge_e": {"intrinsic": 1.14, "Bader": 2.33}, "dipole_moment_D": 0.22, "highest_filled_level_eV": -6.13, "orbital_gap_eV": 5.76, "zero_point_energy_kJ_per_mol": 477.3, "entropy_at_298_K_J_per_mol_K": 441, "strongest_harmonic_infrared_bands_[cm⁻¹,km/mol]": [[711, 108], [751, 131], [1224, 140], [2982, 104], [3123, 99]], "atoms_Å": "Al 0.000 0.000 0.000; C -0.239 1.826 -0.660; H -1.284 2.029 -0.914; H 0.071 2.573 0.075; H 0.343 2.002 -1.569; C 0.817 -0.480 1.712; H 1.032 0.398 2.325; H 0.170 -1.141 2.297; H 1.760 -1.015 1.567; C -1.753 -3.413 -0.362; C -0.433 -2.726 -0.682; N -0.557 -1.330 -1.045; C -1.167 -1.123 -2.337; H -2.253 -2.911 0.469; H -1.587 -4.456 -0.082; H -2.431 -3.405 -1.217; H 0.223 -2.803 0.190; H 0.069 -3.274 -1.494; H -2.211 -1.459 -2.376; H -0.623 -1.660 -3.127; H -1.160 -0.062 -2.595"}}, {"species": "AlMe2(NHMe)", "name": "dimethyl(methylamido)aluminium", "formula": "C3H10AlN", "spin": "singlet", "starts_relaxed": {"by the learned potential": 24, "by DFT, until clearly higher": 1}, "in_PBE0-D3(BJ)": {"bonds_to_the_centre": [{"ligand": "Me", "count": 2, "distances_Å": {"Al–C": 1.955}, "bond_order": 0.82, "relaxed_force_constant_N_per_m": 229, "ligand's_intrinsic_charge_e": -0.39}, {"ligand": "NHMe", "count": 1, "distances_Å": {"Al–N": 1.776}, "bond_order": 0.95, "relaxed_force_constant_N_per_m": 377, "ligand's_intrinsic_charge_e": -0.39}], "angles_degrees": {"C–Al–C": [124], "C–Al–N": [118]}, "centre's_charge_e": {"intrinsic": 1.16, "Bader": 2.33}, "dipole_moment_D": 0.45, "highest_filled_level_eV": -6.54, "orbital_gap_eV": 6.16, "zero_point_energy_kJ_per_mol": 329.1, "entropy_at_298_K_J_per_mol_K": 389, "strongest_harmonic_infrared_bands_[cm⁻¹,km/mol]": [[516, 68], [714, 118], [785, 168], [1155, 102], [3002, 107]], "atoms_Å": "Al 0.000 0.000 0.000; C 0.429 -0.638 -1.798; H -0.159 -1.517 -2.073; H 1.485 -0.909 -1.887; H 0.239 0.132 -2.552; C -1.322 -0.825 1.178; H -1.421 -0.306 2.134; H -2.312 -0.845 0.711; H -1.062 -1.865 1.393; C 1.892 2.202 -0.076; N 0.876 1.424 0.598; H 2.850 2.198 0.459; H 1.598 3.249 -0.215; H 2.079 1.789 -1.069; H 0.681 1.780 1.521"}}, {"species": "C2H4", "name": "ethylene", "formula": "C2H4", "smiles": "C=C", "spin": "singlet"}], "run_times": ["search over shapes, conformers and spins, with the learned potential OrbMol-v2, 3 runs (6 to 21 atoms): 14 to 209 s each on 4 vCPUs (AMD EPYC).", "PBE0-D3(BJ) relaxations and vibrations, in the DFT code (21 atoms): 116 s on 8 vCPUs (AMD EPYC).", "single points in four functionals, with PBE0's charges and bond orders, in the DFT code, 3 runs (21 atoms): 82 to 98 s each on 8 vCPUs (AMD EPYC).", "PBE0-D3(BJ) relaxations and vibrations, in the DFT code, 2 runs (6 to 15 atoms): 10 to 100 s each on 4 vCPUs (AMD EPYC).", "single points in four functionals, with PBE0's charges and bond orders, in the DFT code, 2 runs (6 to 15 atoms): 17 to 67 s each on 4 vCPUs (AMD EPYC).", "CCSD(T) in a triple-zeta basis, and MP2 in a quadruple-zeta one, in the DFT code, 4 runs (15 to 21 atoms): 42 to 293 s each on 16 vCPUs (AMD EPYC).", "CCSD(T) in a triple-zeta basis, and MP2 in a quadruple-zeta one, in the DFT code (6 atoms): 5 s on 4 vCPUs (AMD EPYC).", "search for the saddle point, with the learned potential OrbMol-v2 (21 atoms): 319 s on 4 vCPUs (Intel Xeon).", "PBE0-D3(BJ) saddle search and vibrations, in the DFT code (21 atoms): 650 s on 8 vCPUs (AMD EPYC).", "ωB97M-V saddle search, relaxations and vibrations, in the DFT code (21 atoms): 389 s on 16 vCPUs (AMD EPYC)."]}